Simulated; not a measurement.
{"formula": "CaBi3", "space_group": "Cmcm", "property": "electric field gradients and quadrupole couplings", "method": {"name": "r²SCAN+rVV10", "program": "dft", "known_error": "In our tests on 74 crystals, 83 quadrupole couplings of various elements lay typically 10% from the measured ones, and within 25% four times in five, though small ones can be far off."}, "notes": ["The gradients are for atoms at rest. Vzz is the tensor's principal value of largest size. A coupling is the size of eQVzz/h, for the isotope's tabulated quadrupole moment Q (Stone, IAEA, INDC(NDS)-0833, 2021, and for Bi arXiv:2503.19488). A site's number counts its element's sites in the structure's order. The gradients are calculated with harder PAW data than usual, which can change the gradients at elements other than Bi by about a tenth.", "Spin–orbit coupling is left out, which can move the gradients at and beside Bi. In our tests it moved some heavy elements' by next to nothing, and Bi's in Bi₂Se₃ by over half."], "caution": "Some of these results are doubtful; see the notes after them.", "structure": {"cell": {"a": 4.772, "b": 23.396, "c": 4.501}, "sites": [["Ca", "4c", 0, 0.0707, 0.25], ["Bi", "4c", 0, 0.4492, 0.25], ["Bi", "4c", 0, 0.6818, 0.25], ["Bi", "4c", 0, 0.8164, 0.25]], "relaxed_in": "r²SCAN+rVV10", "starting_structure": "a calculated one from the Alexandria database"}, "values": {"sites": {"Ca": {"Vzz_1e21_V_per_m2": 0.95, "asymmetry": 0.04, "isotope": "43Ca", "quadrupole_coupling_size_MHz": 0.937, "highest_NQR_line_MHz": 0.201}, "Bi1": {"Vzz_1e21_V_per_m2": -74.7, "asymmetry": 0.9, "Vzz_axis": "along a", "isotope": "209Bi", "quadrupole_coupling_size_MHz": 762, "highest_NQR_line_MHz": 118}, "Bi2": {"Vzz_1e21_V_per_m2": 6.79, "asymmetry": 0.4, "Vzz_axis": "along c", "isotope": "209Bi", "quadrupole_coupling_size_MHz": 69.3, "highest_NQR_line_MHz": 11.4}, "Bi3": {"Vzz_1e21_V_per_m2": 25.9, "asymmetry": 0.65, "Vzz_axis": "along a", "isotope": "209Bi", "quadrupole_coupling_size_MHz": 264, "highest_NQR_line_MHz": 42.5}}}, "ground_state": {"method": "r²SCAN+rVV10", "program": "dft", "energy_above_hull_meV_per_atom": 50, "magnetic_order": "none"}, "notes_on_the_results": {"notes": ["At Bi2, a coarser mesh of k-points changes the gradient by 10%.", "By Löwdin's projections, Bi1's p orbital along the axis of Vzz holds 1.43 electrons, and the two across it 1.07 each on average; Bi2's p orbital along the axis of Vzz holds 1.03 electrons, and the two across it 1.07 each on average; Bi3's p orbital along the axis of Vzz holds 1.00 electrons, and the two across it 1.11 each on average. These counts move charge from anions to cations, so they compare only between sites with like neighbours, and to about 0.03 electron. In our tests such counts followed large changes of a gradient, but not always those of about 10%.", "At Ca, a coarser mesh of k-points may change the gradient by up to a quarter, or by 0.04 × 10²¹ V/m² where it is small.", "Where the asymmetry is near 1, Vzz's sign and axis say little."]}, "run_times": {"this_property": ["r²SCAN+rVV10 single point with electric field gradients, 2 runs (8 atoms, 800 eV cutoff): 67 s (1,620 k-points) and 94 s (800 k-points) on 16 vCPUs.", "r²SCAN+rVV10 single point (8 atoms, 432 k-points): 11 s on 16 vCPUs (AMD EPYC).", "Together these used 46 vCPU-minutes."]}}